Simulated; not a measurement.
{"formula": "YNiIr", "space_group": "Imma", "property": "relaxed structure and formation energy", "method": {"name": "r²SCAN", "program": "dft", "known_error": "On alloys and other crystals with few anions or none in our tests, it missed measured formation enthalpies by 0.05 eV per atom and volumes by 1.5% on average. Its competing phases and elements may have used any of our builds. Put on one zero, their energies agreed within 0.13 meV per atom in nine of ten, but about one magnetic run in fifty ended in another state."}, "notes": ["A learned potential took the relaxation's first steps, and DFT finished it. No distortion of lower symmetry was looked for, except any that an order of spins or orbitals brings, so the crystal may be unstable against one.", "The values with spin–orbit coupling rest on a further run, with no atom moved. All the others leave it out.", "The hull is built from a list of measured and predicted phases of these elements, in the same method. Most of those were relaxed by a learned potential and then loosely by DFT, which in a few left the potential's cell as it was.", "In our tests the cohesive energies of 22 transition metals missed by 0.4 eV per atom on average, and a compound carries its elements' errors in proportion.", "The states at the Fermi level are averaged over about 0.1 eV.", "The formation energy is relative to hcp Y (ferromagnetic in r²SCAN, unlike the real metal; the moments lower that metal by about 40 meV per Y atom), ferromagnetic fcc Ni and fcc Ir.", "Our list of phases has no other structure of this formula, so none was compared."], "structure": {"cell": {"a": 5.035, "b": 5.366, "c": 7.291}, "sites": [["Y", "4e", 0, 0.25, 0.6219], ["Ni", "4c", 0.25, 0.25, 0.25], ["Ir", "4a", 0, 0, 0]], "relaxed_in": "r²SCAN", "before_relaxation": {"source": "a calculated one, made by putting other elements into a structure from the Materials Project or the Crystallography Open Database and relaxing it with the learned potential PET-OMat", "space_group": "Imma", "cell": {"a": 5.081, "b": 5.36, "c": 7.355}, "sites": [["Y", "4e", 0, 0.25, 0.6231], ["Ni", "4c", 0.25, 0.25, 0.25], ["Ir", "4a", 0, 0, 0]]}}, "values": {"formation_energy_eV_per_atom": -0.673, "energy_above_hull_meV_per_atom": 0, "cohesive_energy_eV_per_atom": 5.97, "band_gap_eV": 0.0, "states_at_fermi_level_per_eV_per_atom": 0.8, "unenhanced_sommerfeld_coefficient_mJ_per_K2_per_mol_of_atoms": 1.89, "density_g_per_cm3": 11.46, "volume_Å3_per_atom": 16.41, "magnetic_order": "none", "formation_energy_with_spin_orbit_eV_per_atom": -0.676, "band_gap_with_spin_orbit_eV": 0.0, "states_at_fermi_level_with_spin_orbit_per_eV_per_atom": 0.77, "dimensions_of_bonding": 3, "is_polar": false, "nearest_neighbours_Å": {"Ni–Ni": 2.52, "Ni–Ir": 2.59, "Y–Ir": 2.99}, "neighbours": {"Y": "6 Ir (4 at 2.99 and 2 at 3.07 Å), 6 Ni (2 at 2.99 and 4 at 3.11 Å) and 4 Y (2 at 3.13 and 2 at 3.22 Å)", "Ni": "2 Ni at 2.52 Å, 4 Ir at 2.59 Å and 6 Y (2 at 2.99 and 4 at 3.11 Å) [icosahedron]", "Ir": "4 Ni at 2.59 Å, 2 Ir at 2.68 Å and 6 Y (4 at 2.99 and 2 at 3.07 Å) [icosahedron]"}, "lowest_mixture_of_other_formulas": [{"formula": "Y2NiIr3", "space_group": "R-3m", "share_of_atoms": 0.5, "formation_energy_eV_per_atom": -0.785, "structure_is_from": "Alexandria"}, {"formula": "Y2Ni3Ir", "space_group": "R-3m", "share_of_atoms": 0.5, "formation_energy_eV_per_atom": -0.533, "structure_is_from": "Alexandria"}], "energy_above_that_mixture_meV_per_atom": -14}, "notes_on_the_results": {"notes": ["The relaxed crystal is itself among the listed phases, one from Alexandria.", "No lower state came from starting with parallel or opposed spins."]}, "run_times": {"relaxation_and_ground_state": ["r²SCAN single point, 10 runs: from 6 s (6 atoms, 384 k-points, light settings) to 19 s (12 atoms, 192 k-points, spin-polarised, light settings) on 4 vCPUs (AMD EPYC), summing to 2.1 min.", "r²SCAN single point, 2 runs (12 atoms, 192 k-points, spin-polarised, light settings): 12 to 20 s each on 16 vCPUs (AMD EPYC).", "r²SCAN relaxation (6 atoms, 384 k-points, 5 steps): 15 s on 4 vCPUs (AMD EPYC).", "r²SCAN single point with band energies (6 atoms, 8×8×8 k-mesh, bands at 348 k-points): 7 s on 16 vCPUs (AMD EPYC).", "r²SCAN single point with density of states (6 atoms, 192 k-points, 1,536-point k-mesh for the density of states): 19 s on 4 vCPUs (AMD EPYC).", "r²SCAN+SOC single point with density of states (6 atoms, 192 k-points, 1,536-point k-mesh for the density of states): 15 s on 16 vCPUs (AMD EPYC).", "Together these used 25 vCPU-minutes."]}}